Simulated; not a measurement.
{"formula": "MgZrCoPt", "space_group": "F-43m", "property": "relaxed structure and formation energy", "method": {"name": "r²SCAN", "program": "dft", "known_error": "On magnetic metals in our tests, it missed measured formation enthalpies by 0.08 eV per atom and volumes by 2% on average. Its competing phases and elements may have used any of our builds. Put on one zero, their energies agreed within 0.13 meV per atom in nine of ten, but about one magnetic run in fifty ended in another state."}, "notes": ["A learned potential took the relaxation's first steps, and DFT finished it. No distortion of lower symmetry was looked for, except any that an order of spins or orbitals brings, so the crystal may be unstable against one.", "The values with spin–orbit coupling rest on a further run, with no atom moved and the spins started along c. All the others leave it out.", "The hull is built from a list of measured and predicted phases of these elements, in the same method. Most of those were relaxed by a learned potential and then loosely by DFT, which in a few left the potential's cell as it was.", "In our tests the cohesive energies of 22 transition metals missed by 0.4 eV per atom on average, and a compound carries its elements' errors in proportion.", "The states at the Fermi level are averaged over about 0.1 eV.", "Our list of phases has no other structure of this formula, so none was compared.", "r²SCAN puts the magnetic metals Cr, Fe and Co too low in energy beside many of their compounds, so one that has been made can seem unstable, most of all where that element is among its competing phases. In our tests, the formation energies of CoSb, Co₂P, Zr₂Co, HfCo₂, FeGe, FeSi and Cr₃Si lay about 0.1 to 0.2 eV per atom above measured ones, but those of Pt's alloys with Cr or Fe (CrPt₃, FePt, FePt₃ and Fe₃Pt) lay about as far below.", "r²SCAN can give a metal moments that are too large, or that the real one lacks, and can choose the wrong order."], "structure": {"cell": {"a": 6.392}, "sites": [["Mg", "4a", 0, 0, 0], ["Zr", "4b", 0.5, 0.5, 0.5], ["Co", "4c", 0.25, 0.25, 0.25], ["Pt", "4d", 0.75, 0.75, 0.75]], "relaxed_in": "r²SCAN", "before_relaxation": {"source": "a calculated one from the Alexandria database", "space_group": "F-43m", "cell": {"a": 6.404}, "sites": [["Mg", "4a", 0, 0, 0], ["Zr", "4b", 0.5, 0.5, 0.5], ["Co", "4c", 0.25, 0.25, 0.25], ["Pt", "4d", 0.75, 0.75, 0.75]]}}, "values": {"formation_energy_eV_per_atom": -0.654, "energy_above_hull_meV_per_atom": 26, "cohesive_energy_eV_per_atom": 5.11, "band_gap_eV": 0.0, "states_at_fermi_level_per_eV_per_atom": 0.35, "unenhanced_sommerfeld_coefficient_mJ_per_K2_per_mol_of_atoms": 0.82, "density_g_per_cm3": 9.4, "volume_Å3_per_atom": 16.32, "magnetic_order": "antiferromagnetic", "kind_of_order_is_decided_in_this_method": true, "net_moment_μB_per_formula_unit": 0.0, "formation_energy_with_spin_orbit_eV_per_atom": -0.648, "band_gap_with_spin_orbit_eV": 0.0, "states_at_fermi_level_with_spin_orbit_per_eV_per_atom": 0.34, "dimensions_of_bonding": 3, "is_polar": false, "nearest_neighbours_Å": {"Mg–Co": 2.77, "Mg–Pt": 2.77, "Zr–Co": 2.77}, "neighbours": {"Mg": "4 Co at 2.77 Å, 4 Pt at 2.77 Å and 6 Zr at 3.20 Å", "Zr": "4 Co at 2.77 Å, 4 Pt at 2.77 Å and 6 Mg at 3.20 Å", "Co": "4 Mg at 2.77 Å, 4 Zr at 2.77 Å and 6 Pt at 3.20 Å", "Pt": "4 Mg at 2.77 Å, 4 Zr at 2.77 Å and 6 Co at 3.20 Å"}, "lowest_mixture_of_other_formulas": [{"formula": "Mg3Pt", "space_group": "P6_3cm", "share_of_atoms": 0.333, "formation_energy_eV_per_atom": -0.62, "structure_is_from": "the Materials Project"}, {"formula": "ZrPt", "space_group": "Cmcm", "share_of_atoms": 0.333, "formation_energy_eV_per_atom": -1.207, "structure_is_from": "the Materials Project"}, {"formula": "Zr6Co23", "space_group": "Fm-3m", "share_of_atoms": 0.284, "formation_energy_eV_per_atom": -0.195, "structure_is_from": "the Materials Project"}, {"formula": "ZrCo", "space_group": "Pm-3m", "share_of_atoms": 0.049, "formation_energy_eV_per_atom": -0.318, "structure_is_from": "the Materials Project"}], "energy_above_that_mixture_meV_per_atom": 26}, "notes_on_the_results": {"notes": ["The formation energy is relative to hcp Mg, ω-Zr (lower in r²SCAN than its usual form), ferromagnetic fcc Co (lower in r²SCAN than its usual form) and fcc Pt."]}, "run_times": {"relaxation_and_ground_state": ["The learned potential PET-OMat, first guess at the structure, which DFT may not use (4 atoms): 9 s on 4 vCPUs (AMD EPYC).", "r²SCAN single point, 8 runs: from 5 s (4 atoms, 5×5×5 k-mesh, spin-polarised) to 28 s (8 atoms, 640 k-points, spin-polarised) on 4 vCPUs (AMD EPYC), summing to 1.9 min.", "r²SCAN single point (16 atoms, 216 k-points, spin-polarised, light settings): 16 s on 16 vCPUs (Intel Xeon).", "r²SCAN relaxation (4 atoms, 8×8×8 k-mesh, spin-polarised, 4 steps): 11 s on 4 vCPUs (AMD EPYC).", "r²SCAN relaxation, 2 runs (spin-polarised): 9 s (4 atoms, 15×15×15 k-mesh, 2 steps) and 18 s (8 atoms, 640 k-points, 4 steps) on 16 vCPUs (AMD EPYC).", "r²SCAN single point with band energies (8 atoms, 640 k-points, bands at 179 k-points, spin-polarised): 25 s on 16 vCPUs (AMD EPYC).", "r²SCAN single point with density of states (8 atoms, 245 k-points, 1,960-point k-mesh for the density of states, spin-polarised): 20 s on 16 vCPUs (AMD EPYC).", "r²SCAN+SOC single point with density of states (8 atoms, 245 k-points, 1,960-point k-mesh for the density of states): 35 s on 16 vCPUs (AMD EPYC).", "Together these used 42 vCPU-minutes."]}}